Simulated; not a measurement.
{"formula": "Rb2Tl2Se2S", "space_group": "C2/m", "property": "electric field gradients and quadrupole couplings", "method": {"name": "r²SCAN+rVV10", "program": "dft", "known_error": "In our tests on 74 crystals, 83 quadrupole couplings of various elements lay typically 10% from the measured ones, and within 25% four times in five, though small ones can be far off."}, "notes": ["The gradients are for atoms at rest. Vzz is the tensor's principal value of largest size. A coupling is the size of eQVzz/h, for the isotope's tabulated quadrupole moment Q (Stone, IAEA, INDC(NDS)-0833, 2021).", "Spin–orbit coupling is left out, which can move the gradients at and beside Tl. In our tests it moved some heavy elements' by next to nothing, and Bi's in Bi₂Se₃ by over half.", "We haven't compared a gradient at Tl with measurement, so the known error doesn't cover it."], "caution": "The crystal's structure or ground state is in some doubt; see the notes after the results.", "structure": {"cell": {"a": 15.14, "b": 4.353, "c": 8.549, "beta": 121.61}, "sites": [["Rb", "4i", 0.4589, 0, 0.2421], ["Tl", "4i", 0.1936, 0, 0.2814], ["Se", "4i", 0.1613, 0, 0.5971], ["S", "2a", 0, 0, 0]], "relaxed_in": "r²SCAN+rVV10", "starting_structure": "a calculated one from the Alexandria database"}, "values": {"sites": {"Rb": {"Vzz_1e21_V_per_m2": 5.41, "asymmetry": 0.08, "Vzz_axis": "at 86° to its shortest bond (to S)", "isotope": "87Rb", "quadrupole_coupling_size_MHz": 17.5, "highest_NQR_line_MHz": 8.74}, "Tl": {"Vzz_1e21_V_per_m2": -18.8, "asymmetry": 0.74}, "Se": {"Vzz_1e21_V_per_m2": -6.44, "asymmetry": 0.79}, "S": {"Vzz_1e21_V_per_m2": 24.6, "asymmetry": 0.05, "isotope": "33S", "quadrupole_coupling_size_MHz": 41.3, "highest_NQR_line_MHz": 20.7}}}, "ground_state": {"method": "r²SCAN+rVV10", "program": "dft", "energy_above_hull_meV_per_atom": 59, "magnetic_order": "none"}, "notes_on_the_results": {"notes": ["The remaining notes are on the crystal's structure and ground state.", "In r²SCAN+rVV10, a gap as narrow as this crystal's is often half the real one, or less."]}, "run_times": {"this_property": ["r²SCAN+rVV10 single point with electric field gradients (7 atoms, 189 k-points): 13 s on 4 vCPUs (AMD EPYC)."]}}